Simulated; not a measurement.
{"formula": "CoTiF6", "space_group": "R-3", "property": "band gap", "method": {"name": "HSE06, without phonons or spin–orbit coupling", "program": "dft", "known_error": "In our tests on 44 magnetic insulators of 3d metals, HSE06 missed the measured gap, mostly an edge of absorption, by 0.7 eV on average, and was usually too wide."}, "notes": ["Whether the gap is direct is judged in the zone of the magnetic cell, which is twice as large as the crystal's primitive cell and folds its bands.", "Excitations within a partly filled d shell can absorb light far below this gap.", "The remaining notes are on the crystal's structure and ground state.", "r²SCAN+U can choose the wrong magnetic order, or give one to a crystal that really has none."], "structure": {"cell": {"a": 5.193, "c": 13.442}, "sites": [["Co", "3a", 0, 0, 0], ["Ti", "3b", 0, 0, 0.5], ["F", "18f", -0.0517, 0.2656, 0.4195]], "relaxed_in": "r²SCAN+U (U = 2.3 eV on Co and 1.4 eV on Ti)", "starting_structure": "a calculated one from the Open Quantum Materials Database"}, "values": {"band_gap_eV": 3.93, "gap_type": "indirect, but nearly direct", "least_direct_gap_eV": 3.96, "sizes_of_the_largest_moments_within_atomic_spheres_μB": {"Co": 2.67}}, "ground_state": {"method": "r²SCAN+U", "program": "dft", "energy_above_hull_meV_per_atom": 0, "band_gap_eV": 3.04, "magnetic_order": "antiferromagnetic"}, "run_times": {"this_property": ["HSE06 single point with band energies (16 atoms, 24 k-points, bands at 4 k-points, spin-polarised): 40 s on 16 vCPUs (AMD EPYC)."]}}